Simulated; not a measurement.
{"formula": "MgTiNi2Bi2", "space_group": "I-42d", "property": "phonon spectrum", "method": {"name": "harmonic phonons by finite displacements in r²SCAN", "program": "The DFT code for the forces and phonopy 4.13 for the interpolation, with our own scripts for the force constants and sums", "known_error": "In our tests of r²SCAN on insulators without moments, the highest optical frequency at Γ, without any longitudinal shift, was typically 1.3% from the measured one (91 crystals) and the entropy at 298 K 1.2% (62), with nine in ten within about 6 and 4%, but one soft polar mode was 30% too low."}, "notes": ["The force constants are from frozen waves at 4 distinct wavevectors, on a superlattice that is at least 12 Å across.", "The LO–TO splitting is from Born charges and ε∞ found by perturbation theory with r²SCAN.", "The optical frequencies at Γ are without the shift of the longitudinal modes.", "The sums over the modes are given whether or not the crystal survives to each temperature, and leave out anharmonicity and thermal expansion.", "An instability between the calculated wavevectors could be missed, as could a weak one to a uniform strain.", "The Debye temperature is that of a Debye spectrum with the same mean frequency, and can lie far from the usual one, which rests on the sound waves.", "The dispersion's lines are in the reciprocal axes of the conventional cell, and run from Γ up to the wave that doubles the primitive cell. A point with * is interpolated, which is least sure for the lowest branches, and can make a real mode imaginary. At ζ = 0 the longitudinal modes have their shift for that direction.", "Wavevectors q are in the reciprocal axes of the conventional cell.", "The vibrations are calculated without spin–orbit coupling, which can shift them with such heavy atoms.", "The remaining notes are on the crystal's structure and ground state.", "Without spin–orbit coupling, the gap in r²SCAN of a compound of Pb, Bi or Po can be far wider than the real one, as it is in PbTe and Bi₂Te₃."], "values": {"has_imaginary_modes": false, "highest_frequency_cm-1": 259, "optical_frequencies_at_gamma_cm-1": [78, 78, 83, 83, 87, 90, 90, 99, 100, 161, 161, 163, 181, 181, 187, 191, 196, 198, 198, 209, 212, 224, 224, 225, 226, 232, 232, 238, 238, 244, 246, 246, 249], "highest_longitudinal_frequency_at_gamma_cm-1": 258, "frequencies_at_zone_boundary_cm-1": {"q = (0, 0, 1)": [55, 55, 58, 58, 78, 78, 80, 80, 91, 91, 98, 98, 161, 161, 164, 164, 185, 185, 191, 191, 197, 197, 208, 208, 226, 226, 230, 230, 232, 232, 241, 241, 243, 243, 258, 258], "q = (1/2, 0, 1/2)": [63, 65, 69, 69, 82, 86, 87, 90, 100, 101, 103, 106, 159, 160, 161, 173, 176, 188, 193, 195, 197, 198, 202, 212, 216, 217, 224, 227, 231, 235, 239, 241, 248, 249, 256, 258], "q = (1/2, 1/2, 0)": [77, 77, 79, 79, 79, 79, 82, 82, 108, 108, 119, 119, 156, 156, 168, 168, 178, 178, 189, 189, 195, 195, 211, 211, 214, 214, 228, 228, 236, 236, 240, 240, 249, 249, 258, 258]}, "dispersion_cm-1": {"(ζ, 0, 0)": {"ζ = 0": [0, 0, 0, 78, 78, 83, 83, 87, 90, 90, 99, 100, 161, 163, 164, 181, 181, 187, 191, 196, 198, 198, 209, 212, 224, 225, 225, 226, 232, 238, 238, 242, 244, 246, 249, 256], "ζ = 1/2*": [56, 57, 75, 77, 81, 82, 86, 89, 99, 99, 108, 109, 159, 159, 160, 174, 176, 189, 193, 195, 196, 198, 201, 215, 215, 218, 222, 229, 230, 236, 238, 242, 247, 252, 253, 257], "ζ = 1": [55, 55, 58, 58, 78, 78, 80, 80, 91, 91, 98, 98, 161, 161, 164, 164, 185, 185, 191, 191, 197, 197, 208, 208, 226, 226, 230, 230, 232, 232, 241, 241, 243, 243, 258, 258]}, "(ζ, ζ, 0)": {"ζ = 0": [0, 0, 0, 78, 78, 83, 83, 87, 90, 90, 99, 100, 161, 163, 164, 181, 181, 187, 191, 196, 198, 198, 209, 212, 224, 225, 225, 226, 232, 238, 238, 242, 244, 246, 249, 256], "ζ = 1/4*": [44, 48, 76, 82, 84, 84, 86, 90, 90, 97, 106, 106, 159, 160, 162, 176, 179, 189, 190, 195, 197, 201, 203, 212, 214, 217, 226, 231, 232, 236, 241, 242, 245, 249, 253, 255], "ζ = 1/2": [77, 77, 79, 79, 79, 79, 82, 82, 108, 108, 119, 119, 156, 156, 168, 168, 178, 178, 189, 189, 195, 195, 211, 211, 214, 214, 228, 228, 236, 236, 240, 240, 249, 249, 258, 258]}, "(0, 0, ζ)": {"ζ = 0": [0, 0, 0, 78, 78, 83, 83, 87, 90, 90, 99, 100, 161, 161, 170, 181, 181, 187, 193, 196, 198, 198, 209, 212, 224, 224, 225, 227, 232, 232, 238, 238, 246, 246, 249, 258], "ζ = 1/2*": [32, 32, 59, 72, 72, 81, 81, 90, 90, 90, 90, 97, 161, 161, 168, 174, 183, 183, 195, 197, 198, 198, 203, 213, 223, 225, 225, 231, 232, 232, 239, 239, 245, 245, 254, 258], "ζ = 1": [55, 55, 58, 58, 78, 78, 80, 80, 91, 91, 98, 98, 161, 161, 164, 164, 185, 185, 191, 191, 197, 197, 208, 208, 226, 226, 230, 230, 232, 232, 241, 241, 243, 243, 258, 258]}}, "density_of_states": {"bin_width_cm-1": 20, "percent_of_modes": [0, 1, 2, 9, 15, 7, 0, 4, 9, 15, 10, 15, 15]}, "mean_frequency_cm-1": 168, "mean_frequency_by_element_cm-1": {"Mg": 227, "Ti": 207, "Ni": 185, "Bi": 104}, "debye_temperature_of_the_mean_frequency_K": 323, "widest_gap_cm-1": 37, "branch_groups": [{"branches": 12, "range_cm-1": [0, 119], "kinetic_energy_percent": {"Bi": 84, "Ni": 11}}, {"branches": 24, "range_cm-1": [156, 259], "kinetic_energy_percent": {"Ni": 44, "Mg": 24, "Ti": 24}}], "zero_point_energy_meV_per_atom": 31.3, "vibrational_free_energy_meV_per_atom": {"50 K": 31, "100 K": 27, "200 K": 8, "298 K": -21, "600 K": -155, "1000 K": -391}, "vibrational_entropy_J_per_K_mol_atoms": {"50 K": 3.4, "100 K": 11.1, "200 K": 24.3, "298 K": 33.4, "600 K": 50.2, "1000 K": 62.9}, "isochoric_heat_capacity_J_per_K_mol_atoms": {"50 K": 6.9, "100 K": 15.5, "200 K": 21.8, "298 K": 23.4, "600 K": 24.6, "1000 K": 24.8}, "isochoric_specific_heat_at_298_K_J_per_g_K": 0.232, "mean_on_site_force_constant_N_per_m": {"Mg": 76, "Ti": 125, "Ni": 126, "Bi": 160}, "rms_displacement_along_one_axis_at_298_K_Å": {"Mg": 0.094, "Ti": 0.075, "Ni": 0.079, "Bi": 0.073}, "rms_displacement_along_one_axis_at_0_K_Å": {"Mg": 0.058, "Ti": 0.043, "Ni": 0.042, "Bi": 0.03}, "rms_displacement_by_axis_at_298_K_Å": {"Mg": {"c": 0.092, "perpendicular to c": 0.095}, "Ti": {"c": 0.077, "perpendicular to c": 0.075}, "Ni": {"c": 0.079, "perpendicular to c": 0.078}, "Bi": {"c": 0.073, "perpendicular to c": 0.072}}}, "structure": {"cell": {"a": 6.1, "c": 12.234}, "sites": [["Mg", "4a", 0, 0, 0], ["Ti", "4b", 0, 0, 0.5], ["Ni", "8d", 0.272, 0.25, 0.125], ["Bi", "8c", 0, 0, 0.2455]], "relaxed_in": "r²SCAN", "starting_structure": "a calculated one from the Open Quantum Materials Database"}, "ground_state": {"method": "r²SCAN", "program": "dft", "energy_above_hull_meV_per_atom": 0, "magnetic_order": "none"}, "notes_on_the_results": {"notes": ["The zone's boundary is listed only where a wave doubles the cell. The softest mode there has 76% of its kinetic energy on Bi and 16% on Ni, and moves the atoms mostly perpendicular to c."]}, "run_times": {"this_property": ["r²SCAN single point (12 atoms, 256 k-points): 42 s on 4 vCPUs (AMD EPYC).", "r²SCAN single point, 45 runs: from 24 s (12 atoms, 256 k-points) to 92 s (24 atoms, 128 k-points) on 16 vCPUs, summing to 40 min.", "r²SCAN DFPT permittivity and Born charges with their ground state (12 atoms, 200 k-points, further k-points of its own for the field's response): 70 s on 16 vCPUs (AMD EPYC).", "phonopy, phonon spectrum and thermal properties from given force constants (12 atoms): 4 s on 4 vCPUs (AMD EPYC).", "phonopy, phonon density of states from given force constants (12 atoms): 3 s on 4 vCPUs (AMD EPYC).", "phonopy, phonon dispersion from given force constants (12 atoms): 2 s on 4 vCPUs (AMD EPYC).", "Together these used 11 vCPU-hours."]}}